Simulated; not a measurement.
{"formula": "ScRhAgAu", "space_group": "Pmmm", "property": "relaxed structure and formation energy", "method": {"name": "r²SCAN", "program": "our DFT code", "known_error": "On alloys and other crystals with few anions or none in our tests, it missed measured formation enthalpies by 0.05 eV per atom and volumes by 1.5% on average. Its competing phases and elements may have used any of our builds. Put on one zero, their energies agreed within 0.13 meV per atom in nine of ten, but about one magnetic run in fifty ended in another state."}, "notes": ["A learned potential took the relaxation's first steps, and DFT finished it. No distortion of lower symmetry was looked for, except any that an order of spins or orbitals brings, so the crystal may be unstable against one.", "The values with spin–orbit coupling rest on a further run, with no atom moved. All the others leave it out. In our tests on six compounds, our DFT code and VASP differed by 0.01 eV per atom on average in the coupling's effect on the formation energy.", "The hull is built from a list of measured and predicted phases of these elements, in the same method. Most of those were relaxed by a learned potential and then loosely by DFT, which in a few left the potential's cell as it was.", "In our tests the cohesive energies of 22 transition metals missed by 0.4 eV per atom on average, and a compound carries its elements' errors in proportion.", "The states at the Fermi level are averaged over about 0.1 eV.", "The formation energy is relative to hcp Sc (ferromagnetic in r²SCAN, unlike the real metal; the moments lower that metal by about 40 meV per Sc atom), fcc Rh, fcc Ag and fcc Au.", "Our list of phases has no other structure of this formula, so none was compared."], "structure": {"cell": {"a": 3.873, "b": 3.982, "c": 4.289}, "sites": [["Sc", "1a", 0, 0, 0], ["Rh", "1f", 0.5, 0.5, 0], ["Ag", "1g", 0, 0.5, 0.5], ["Au", "1d", 0.5, 0, 0.5]], "relaxed_in": "r²SCAN", "before_relaxation": {"source": "a calculated one from the Alexandria database", "space_group": "Pmmm", "cell": {"a": 3.926, "b": 3.998, "c": 4.33}, "sites": [["Sc", "1a", 0, 0, 0], ["Rh", "1f", 0.5, 0.5, 0], ["Ag", "1g", 0, 0.5, 0.5], ["Au", "1d", 0.5, 0, 0.5]]}}, "values": {"formation_energy_eV_per_atom": -0.591, "energy_above_hull_meV_per_atom": 37, "cohesive_energy_eV_per_atom": 4.53, "band_gap_eV": 0.0, "states_at_fermi_level_per_eV_per_atom": 0.13, "unenhanced_sommerfeld_coefficient_mJ_per_K2_per_mol_of_atoms": 0.31, "density_g_per_cm3": 11.36, "volume_Å3_per_atom": 16.54, "magnetic_order": "none", "formation_energy_with_spin_orbit_eV_per_atom": -0.604, "band_gap_with_spin_orbit_eV": 0.0, "states_at_fermi_level_with_spin_orbit_per_eV_per_atom": 0.13, "dimensions_of_bonding": 3, "is_polar": false, "nearest_neighbours_Å": {"Ag–Au": 2.78, "Sc–Rh": 2.78}, "neighbours": {"Sc": "4 Rh at 2.78 Å, 4 Au at 2.89 Å and 4 Ag at 2.93 Å [cuboctahedron]", "Rh": "4 Sc at 2.78 Å, 4 Ag at 2.89 Å and 4 Au at 2.93 Å [cuboctahedron]", "Ag": "4 Au at 2.78 Å, 4 Rh at 2.89 Å and 4 Sc at 2.93 Å [cuboctahedron]", "Au": "4 Ag at 2.78 Å, 4 Sc at 2.89 Å and 4 Rh at 2.93 Å [cuboctahedron]"}, "shortest_distances_of_other_pairs_Å": {"Sc–Sc": 3.87, "Rh–Rh": 3.87, "Ag–Ag": 3.87, "Au–Au": 3.87}, "lowest_mixture_of_other_formulas": [{"formula": "Sc2Rh3Au3", "space_group": "Pmmm", "share_of_atoms": 0.286, "formation_energy_eV_per_atom": -0.706, "structure_is_from": "Alexandria"}, {"formula": "Sc5Rh6Au", "space_group": "Immm", "share_of_atoms": 0.286, "formation_energy_eV_per_atom": -0.949, "structure_is_by_analogy": true}, {"formula": "Ag", "share_of_atoms": 0.25}, {"formula": "ScAu2", "space_group": "I4/mmm", "share_of_atoms": 0.179, "formation_energy_eV_per_atom": -0.874, "structure_is_from": "the Materials Project"}], "energy_above_that_mixture_meV_per_atom": 37}, "notes_on_the_results": {"notes": ["No lower state came from starting with parallel spins.", "Its electrons could fill whole bands, but these overlap the next by at least 1.83 eV."]}, "run_times": {"relaxation_and_ground_state": ["The learned potential PET-MAD, first guess at the structure, which DFT may not use (4 atoms): 13 s on 4 vCPUs (AMD EPYC).", "Our DFT code, r²SCAN single point, 4 runs (4 atoms): from 7 s (128 k-points, spin-polarised) to 10 s (490 k-points, spin-polarised, light settings) on 4 vCPUs (AMD EPYC), summing to 32 s.", "Our DFT code, r²SCAN relaxation (4 atoms, 560 k-points, 4 steps): 14 s on 4 vCPUs (AMD EPYC).", "Our DFT code, r²SCAN relaxation (4 atoms, 3,168 k-points, 5 steps): 17 s on 16 vCPUs (AMD EPYC).", "Our DFT code, r²SCAN single point with band energies (4 atoms, 672 k-points, bands at 524 k-points): 14 s on 4 vCPUs (AMD EPYC).", "Our DFT code, r²SCAN single point with density of states (4 atoms, 2,048 k-points): 22 s on 4 vCPUs (AMD EPYC).", "Our DFT code, r²SCAN+SOC single point with density of states (4 atoms, 2,048 k-points): 21 s on 16 vCPUs (AMD EPYC).", "Together these used 16 vCPU-minutes."]}}